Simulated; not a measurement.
{"formula": "PuBr2", "space_group": "P-3m1", "property": "magnetic ordering temperature, exchange couplings and magnons", "method": {"name": "r²SCAN linear response, with a classical Monte Carlo", "program": "The DFT code and UppASD 6.0.2", "known_error": "Our tests had too few crystals with such spins to give its error, but a weak ferromagnet's temperature can be over ten times too high."}, "notes": ["These values belong to the calculated collinear order, which may well not be the real one, and another order would have others.", "The spins are turned slightly, with all the electrons free to relax, and the energy is mapped on E = −Σ J e·e over pairs of unit vectors, so a positive J favours parallel spins.", "The response is on a k-mesh of 1,125 points, with 42 empty bands and a smearing of 0.1 eV.", "The Curie–Weiss temperature is much rougher than an ordering temperature, and can have the wrong sign where couplings compete.", "The remaining notes are on the crystal's structure and ground state.", "A partly filled 5f shell has several states in r²SCAN, and a calculation can end in one that is up to 0.1 eV per atom above the lowest, with another gap and another ranking of the magnetic orders. In our tests, r²SCAN's volumes for metals with moments on plutonium ran from 6% too small to 10% too large. In our tests, r²SCAN put plutonium's dihalides, Pu₂Cl₅ and Pu₂Br₅ 50 to 150 meV per atom below mixtures of the metal and the trihalide. That is doubtful, since a study of the phase diagram of Pu and PuCl₃ found no lower chloride (Los Alamos report LADC-5728).", "The ground state's moments on plutonium are the spins alone, without the orbital moments that spin–orbit coupling brings. The real moments on plutonium, and their order, may be quite different, and in many such metals they vanish.", "DFT can miss strong correlation in the 5f bands of plutonium, so the real states at the Fermi level may be quite different.", "Without a U, r²SCAN+rVV10 can turn an insulating oxide or halide with moments into a metal.", "r²SCAN+rVV10 can give a metal moments that are too large, or that the real one lacks, and can choose the wrong order."], "caution": "Some of these results are doubtful; see the notes after them.", "structure": {"cell": {"a": 3.907, "c": 6.898}, "sites": [["Pu", "1a", 0, 0, 0], ["Br", "2d", "1/3", "2/3", 0.2762]], "relaxed_in": "r²SCAN+rVV10", "starting_structure": "a calculated one from the Alexandria database"}, "values": {"curie_temperature_K": null}, "ground_state": {"method": "r²SCAN+rVV10", "program": "dft", "energy_above_hull_meV_per_atom": 37, "magnetic_order": "ferromagnetic", "kind_of_order_is_decided_in_this_method": false}, "notes_on_the_results": {"notes": ["Because of the f moments of Pu, none of the figures below is given as a value.", "An oxide or a halide without a gap is often a false metal, whose couplings can be far from the real crystal's.", "In this calculation it is a metal. Its spins are Pu 5.99 μB, with what they induce around them. Spin–orbit coupling is left out, and the functional describes the f moments of Pu badly, so what follows may be far from the truth.", "The chief couplings in meV, each with the first atom's number of such neighbours: Pu–Pu +47.1 (6 at 3.91 Å), +1.6 (6 at 6.77 Å), +2.1 (6 at 7.81 Å), +0.15 (12 at 7.93 Å).", "All of one atom's couplings add up to: Pu +308 meV. The model fades them out between 7 and 14 Å, and each sum is of the faded ones, though the chief couplings are given whole.", "In the model this order is stable against every small turn, so no spiral, canting or other order lies lower.", "In a classical Monte Carlo (UppASD) it orders at 699 K, against 1190 K in mean field. In one direction its order has next to no stiffness, since its layers or chains are hardly coupled or since couplings cancel, and a lone layer or chain of such spins never quite orders. So the Monte Carlo's figure is only an estimate: the temperature at which the order spreads across the finite sample that was simulated, or across one of its layers. Whether and where the real crystal orders would depend on its anisotropy and on quantum fluctuations, which are left out. The Curie–Weiss temperature is +1190 K.", "Magnons, by UppASD's linear spin-wave theory without anisotropy: their band is 149 meV wide, and the stiffness D of ħω = Dq² is 165 meV Å², the geometric mean of three principal values that run from 20 to 470. That is an exchange stiffness A of 4.3 pJ/m. The higher magnons would be broadened by the electrons' spin flips.", "The remaining notes are on the crystal's structure and ground state.", "The magnetic order is undecided, since the lowest states are too close to rank with confidence.", "Spin–orbit coupling takes the ground state's density of states at the Fermi level from 0.41 to 0.17 per eV per atom."]}, "run_times": {"this_property": ["r²SCAN single point (3 atoms, 196 k-points, spin-polarised, light settings): 13 s on 4 vCPUs (Intel Xeon).", "r²SCAN single point with exchange couplings (3 atoms, 1,125 k-points, spin-polarised): 2.4 min on 16 vCPUs (Intel Xeon).", "UppASD, classical Heisenberg Monte Carlo temperature scan with the model's ground state and spin waves (1 spin and 59 couplings per cell, supercells of some thousands of spins): 30 s on 16 vCPUs (AMD EPYC).", "Together these used 48 vCPU-minutes."]}}